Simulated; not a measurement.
{"material": "amorphous LaAlO₃", "defect": "Sb in place of Al", "method": "These results are calculated by density functional theory, in the hybrid HSE06 unless a key names another functional. The film is modelled by 6 periodic cells, with no surface, which were chosen from 8 for a low energy and a wide gap. First the learned potential PET-MAD-S 1.6 quenched them from the melt at about 60 K/ps, with springs to keep hot anions from pairing. r²SCAN then aged each by keeping whichever of over 100 local disturbances lowered it, and r²SCAN+rVV10 relaxed it to zero stress. Plain r²SCAN then relaxed its atoms once more. Each site is a random Al atom of a cell. The film only relaxes about the defect, and isn't melted or annealed with it, so an impurity that was there during growth may be bonded otherwise. Our plane-wave PAW DFT code relaxed each charge at fixed volume and spin, first in r²SCAN (500 eV) from distorted starts and from the neighbouring charges' structures, and then in HSE06 (450 eV) from the best of those, at the k-point (¼, ¼, ¼), with Γ too for the band edges. Spin–orbit coupling and zero-point motion are left out. Charged cells have Kumagai and Oba's correction, and vertical levels that of Gake et al., both in our own code, with the film's dielectric constants from perturbation theory in r²SCAN, at Γ in one to three of its cells.", "known_error": "In our tests, mostly on vacancies, H and main-group guests in oxides and nitrides, a site's thermodynamic level in HSE06 moved by 0.05 eV in VASP at the same structures (root mean square), by 0.2 in a cell four times as large, and by 0.2 with 60% more starts, which moved a mean of six sites by 0.1. Most hardly moved, and a few by 1 eV or more. Those starts moved HSE06's vertical levels by 0.4 eV, and formation energies in both HSE06 and r²SCAN by 0.2, apart from two sites in Si₃N₄. Where we compared them, HSE06's gaps of such cells lay from about 1.5 eV under measured ones (SiO₂ and AlN) to about 1 over (Nb₂O₅), so whether a level near an edge is in a real film's gap isn't settled.", "check_against_measurements": "In HSE06, eleven vertical levels in amorphous oxides were 0.9 eV from measured absorption, photoemission and detrapping energies (root mean square), which misses our bar of 0.6, though an absorption also has the attraction that these leave out. The error in a change was 1.2 eV, against 2.1 for predicting none. HSE06's thermodynamic levels in two silicate glasses failed against redox potentials in melts: under 80% of pairs were in order, and changes were worse than predicting none. A melt compensates each charge and these cells don't, and the errors follow the defect's charge, by about 1 eV for each unit.", "definitions": "A level is the Fermi level at which two relaxed charges are equal in energy, whatever barrier lies between them. A vertical level keeps the atoms of its first charge, and has no attraction between electron and hole. Each method's edges are its own highest filled and lowest empty levels of the same cell with nothing added. They can be tail states, and they and the film's own traps can lie on the miscoordinated atoms that a fast quench leaves. U is the level at which a charge gains an electron less that at which it loses one. It is given only at sites where every carrier is on or beside the defect, and the spin on the Sb changes in both steps with no bond between anions made or broken, so its mean needn't be the difference of the mean levels. A carrier counts as spread if under about half of it lies in a sphere of 15 atoms' volume. So small a cell can't hold a shallow, hydrogen-like state. A state with no unpaired electron is spin-restricted. Each method has its own state of each charge, which is the lowest that it found, except that one with a spread carrier has to be 0.7 eV lower to count, and one with a carrier trapped elsewhere 0.5 eV. Charges that weren't tried can be lower, as the film itself can trap further carriers. A bond is any contact within 0.45 Å of the covalent radii's sum that no third atom bridges at over 80°. Formation energies have the Fermi level at the method's own valence edge, and exchange atoms with rhombohedral Sb and fcc Al. They leave out what the glass itself gained, where undoing the defect shows a gain. If the Sb held all the change, its formal valence would be the charge plus 3. An atom's spin or share is that in its Voronoi cell.", "charges_tried": ["+2", "+1", "0", "−1"], "site": "5 of 6", "place_angstrom": [11.59, 6.5, 3.32], "bonds_of_the_Al_that_was_there_in_r2scan": "O at 1.74, O at 1.75, O at 1.82, O at 1.82 Å", "the_host_cells_atoms_by_number_of_bonds_in_r2scan": {"Al": {"4": 17, "5": 4}, "La": {"5": 2, "6": 3, "7": 13, "8": 3}, "O": {"3": 23, "4": 38, "5": 2}}, "structure_before_relaxing_made_from_the_r2scan_host": {"lattice_angstrom": [[12.096, -0.073, 0.108], [-0.079, 11.02, -0.047], [0.104, -0.046, 11.244]], "positions_angstrom": {"Al1": [0.77, 8.32, 5.55], "Al2": [2.89, 8.77, 4.11], "Al3": [4.6, 5.72, 1.09], "Al4": [5.71, 1.34, 2.55], "Al5": [9.34, 0.6, 2.74], "Al6": [5.94, 9.63, 8.11], "Al7": [11.64, 0.06, 6.78], "Al8": [9.26, 5.46, 4.61], "Al9": [7.1, 4.08, 8.03], "Al10": [11.42, 5.72, 6.35], "Al11": [1.93, 6.3, 7.54], "Al12": [6.08, 7.78, 10.46], "Al13": [5.08, 6.49, 6.6], "Al14": [3.02, 8.82, 7.15], "Al15": [7.51, 5.33, 10.33], "Al16": [8.92, 10.6, 7.87], "Al17": [7.37, 9.77, 1.69], "Al18": [12.08, 1.27, 9.54], "Al19": [9.85, -0.16, 10.96], "Al20": [2.77, 9.16, 10.23], "La21": [2.31, 1.0, 4.18], "La22": [10.64, 4.57, 9.66], "La23": [2.7, 2.01, 0.45], "La24": [9.86, 9.1, 4.39], "La25": [9.48, 7.28, 0.85], "La26": [8.74, 2.22, 5.39], "La27": [1.43, 6.04, 11.43], "La28": [11.6, 3.18, 2.11], "La29": [7.63, 3.83, 2.19], "La30": [2.76, 5.39, 3.71], "La31": [8.23, 7.25, 7.61], "La32": [3.66, 0.78, 8.26], "La33": [4.22, 4.38, 9.4], "La34": [6.47, 6.92, 3.92], "La35": [6.75, 1.45, 10.27], "La36": [4.19, 9.48, 1.5], "La37": [0.3, 10.07, 1.31], "La38": [5.9, 10.49, 5.09], "La39": [1.32, 3.11, 7.17], "La40": [5.02, 3.24, 5.57], "La41": [11.62, 8.39, 9.1], "O42": [11.49, 2.68, 8.63], "O43": [7.3, 10.29, 7.16], "O44": [4.6, 9.65, 7.0], "O45": [2.32, 9.49, 5.63], "O46": [11.35, 8.01, 2.48], "O47": [9.45, 2.34, 2.91], "O48": [8.75, 7.04, 5.16], "O49": [3.62, 3.14, 7.52], "O50": [7.16, 2.69, 7.01], "O51": [4.24, 8.27, 10.6], "O52": [6.11, 10.66, 2.53], "O53": [11.71, 9.58, 5.78], "O54": [2.76, 3.28, 4.66], "O55": [4.47, 2.16, 10.04], "O56": [4.62, 8.75, 3.91], "O57": [11.27, 0.91, 11.1], "O58": [-0.23, -0.1, 8.42], "O59": [3.54, 6.91, 1.84], "O60": [8.41, 5.06, 8.61], "O61": [12.29, 3.92, 11.41], "O62": [4.32, 0.97, 5.65], "O63": [11.53, 6.98, 5.07], "O64": [2.51, 9.65, 8.6], "O65": [7.77, 4.57, 4.43], "O66": [1.98, 5.44, 9.04], "O67": [6.65, 3.78, 9.73], "O68": [1.1, 1.65, 2.17], "O69": [12.77, 1.2, 6.09], "O70": [11.29, 6.51, 10.73], "O71": [5.56, -0.17, 9.3], "O72": [1.31, 8.35, 10.8], "O73": [10.83, -0.25, 2.89], "O74": [5.66, 6.04, -0.34], "O75": [2.19, 9.79, 2.88], "O76": [5.73, 5.24, 2.34], "O77": [1.04, 5.3, 6.37], "O78": [2.63, 10.62, 0.06], "O79": [8.4, 11.07, 4.15], "O80": [8.85, 0.26, 9.56], "O81": [6.43, 9.0, 0.47], "O82": [10.46, 9.27, 11.1], "O83": [8.1, 8.48, 2.64], "O84": [10.34, 4.51, 5.63], "O85": [10.87, 6.28, 7.9], "O86": [10.03, 5.63, 3.01], "O87": [1.72, 1.71, 9.43], "O88": [9.61, 9.0, 7.96], "O89": [6.29, 7.61, 6.07], "O90": [1.84, 7.41, 4.37], "O91": [8.64, 4.79, 0.24], "O92": [3.54, 7.05, 7.26], "O93": [5.81, 5.16, 7.52], "O94": [4.0, 1.18, 2.36], "O95": [3.38, 4.54, 0.5], "O96": [6.25, 8.08, 8.74], "O97": [9.91, 0.51, 6.69], "O98": [7.94, 7.06, 10.34], "O99": [1.18, 7.84, 7.22], "O100": [4.66, 5.67, 5.09], "O101": [8.62, 0.02, 1.17], "O102": [6.44, 2.14, 1.2], "O103": [12.73, 5.33, 2.68], "O104": [6.43, 2.05, 4.0], "Sb105": [11.59, 6.5, 3.32]}}, "gap_in_hse06_ev": 5.19, "gap_in_r2scan_ev": 4.09, "levels": [{"charges": "+2/+1", "above_valence_edge_in_hse06_ev": 2.91, "below_conduction_edge_in_hse06_ev": 2.28, "above_valence_edge_in_r2scan_ev": 2.05}, {"charges": "+1/0", "above_valence_edge_in_hse06_ev": 1.87, "below_conduction_edge_in_hse06_ev": 3.32, "above_valence_edge_in_r2scan_ev": 1.2}, {"charges": "0/−1", "above_valence_edge_in_hse06_ev": 4.45, "below_conduction_edge_in_hse06_ev": 0.75, "above_valence_edge_in_r2scan_ev": 3.61}, {"charges": "+2/0", "above_valence_edge_in_hse06_ev": 2.39, "below_conduction_edge_in_hse06_ev": 2.8, "above_valence_edge_in_r2scan_ev": 1.62}], "vertical_levels": [{"from_charge": "+2", "to_charge": "+1", "above_valence_edge_in_hse06_ev": 4.78, "below_conduction_edge_in_hse06_ev": 0.42}, {"from_charge": "+1", "to_charge": "+2", "above_valence_edge_in_hse06_ev": 0.89, "below_conduction_edge_in_hse06_ev": 4.3}, {"from_charge": "+1", "to_charge": "0", "above_valence_edge_in_hse06_ev": 3.67, "below_conduction_edge_in_hse06_ev": 1.52}, {"from_charge": "0", "to_charge": "+1", "above_valence_edge_in_hse06_ev": 0.31, "below_conduction_edge_in_hse06_ev": 4.89}, {"from_charge": "−1", "to_charge": "0", "above_valence_edge_in_hse06_ev": 2.71, "below_conduction_edge_in_hse06_ev": 2.48}], "u_by_charge_in_hse06_ev": {"+1": -1.04, "0": 2.58}, "states_in_hse06": [{"charge": "+2", "unpaired_electrons": 0, "lowest_of_the_charges_tried_at_fermi_levels": "below 2.39 eV", "formation_energy_in_r2scan_ev": 1.94, "correction_included_in_hse06_ev": 0.6, "bonds_of_the_added_Sb": "O at 1.89, O at 1.90, O at 1.91, O at 2.01, O at 2.10 Å", "unpaired_electrons_tried_in_either_method": [0], "starts": {"HSE06": 1, "r²SCAN": 8}, "largest_force_ev_per_angstrom": 0.042, "relaxed_positions_of_atoms_that_moved_over_0.15_angstrom": {"Al1": [0.85, 8.45, 5.61], "Al6": [6.06, 9.73, 8.17], "Al8": [8.91, 5.22, 5.45], "Al9": [7.13, 4.08, 7.67], "Al10": [11.59, 5.86, 6.44], "Al12": [5.77, 7.86, 10.46], "Al15": [7.41, 5.29, 10.48], "La22": [10.47, 4.61, 9.73], "La24": [9.86, 9.14, 4.54], "La26": [8.51, 1.96, 5.38], "La28": [11.53, 2.89, 1.9], "La29": [7.69, 3.77, 2.32], "La35": [6.85, 1.59, 10.18], "La39": [1.23, 3.17, 7.39], "O42": [11.41, 2.71, 8.77], "O46": [11.1, 7.8, 2.67], "O48": [8.83, 6.92, 5.09], "O50": [6.9, 2.5, 6.98], "O51": [4.09, 8.31, 10.62], "O53": [11.82, 9.72, 5.75], "O54": [2.89, 3.26, 4.36], "O55": [4.59, 2.27, 9.95], "O60": [8.61, 4.84, 7.15], "O63": [11.54, 7.19, 5.26], "O65": [7.71, 4.31, 4.62], "O67": [7.01, 3.94, 9.42], "O68": [1.11, 1.5, 2.06], "O69": [12.86, 1.3, 6.21], "O76": [5.86, 5.3, 2.23], "O81": [6.49, 8.72, 0.51], "O84": [10.67, 4.86, 5.21], "O85": [10.93, 6.17, 7.98], "O86": [9.67, 5.42, 2.61], "O88": [9.7, 8.98, 7.82], "O91": [8.49, 4.64, 0.3], "O96": [6.36, 8.18, 8.88], "O98": [8.43, 6.53, 9.85], "O103": [12.52, 5.12, 2.88], "Sb105": [11.1, 6.14, 3.61]}}, {"charge": "+1", "unpaired_electrons": 1, "carriers": "on or beside the defect", "formation_energy_in_r2scan_ev": 3.98, "correction_included_in_hse06_ev": 0.2, "bonds_of_the_added_Sb": "O at 1.92, O at 1.94, O at 1.99, O at 2.31 Å", "atoms_with_most_spin": [{"atom": "Sb105", "spin": 0.32}, {"atom": "O63", "spin": 0.17, "from_the_added_atom_angstrom": 2.3, "bonds": "Al at 1.76, Al at 1.84, Sb at 2.31, La at 2.53 Å"}, {"atom": "O103", "spin": 0.17, "from_the_added_atom_angstrom": 2.0, "bonds": "Sb at 1.99, La at 2.48, La at 2.53, La at 2.59 Å"}, {"atom": "O84", "spin": 0.11, "from_the_added_atom_angstrom": 2.5, "bonds": "Al at 1.77, Al at 1.78 Å"}], "unpaired_electrons_tried_in_either_method": [1], "starts": {"HSE06": 1, "r²SCAN": 17}, "largest_force_ev_per_angstrom": 0.013, "relaxed_positions_of_atoms_that_moved_over_0.15_angstrom": {"Al1": [0.78, 8.48, 5.63], "Al5": [9.31, 0.44, 2.75], "Al8": [8.94, 5.22, 5.46], "Al9": [7.11, 4.1, 7.65], "Al10": [11.56, 5.83, 6.38], "Al12": [5.74, 7.86, 10.46], "Al13": [5.05, 6.51, 6.45], "Al15": [7.39, 5.3, 10.45], "La22": [10.43, 4.6, 9.64], "La26": [8.55, 1.98, 5.36], "La27": [1.38, 5.95, 11.29], "La28": [11.51, 2.9, 1.77], "La29": [7.74, 3.76, 2.3], "La33": [4.27, 4.42, 9.25], "La35": [6.83, 1.6, 10.16], "La39": [1.19, 3.23, 7.39], "La40": [4.96, 3.21, 5.44], "O46": [11.19, 7.81, 2.55], "O47": [9.46, 2.17, 2.92], "O50": [6.9, 2.53, 6.95], "O51": [4.06, 8.3, 10.63], "O53": [11.8, 9.8, 5.72], "O54": [2.91, 3.28, 4.3], "O55": [4.57, 2.28, 9.93], "O60": [8.56, 4.92, 7.18], "O61": [12.19, 3.9, 11.18], "O63": [11.45, 7.29, 5.41], "O65": [7.74, 4.34, 4.6], "O67": [6.98, 3.95, 9.4], "O68": [1.1, 1.54, 2.03], "O69": [12.86, 1.34, 6.21], "O73": [10.8, -0.41, 2.9], "O76": [5.9, 5.27, 2.2], "O77": [1.18, 5.37, 6.28], "O81": [6.46, 8.74, 0.5], "O84": [10.62, 4.69, 5.39], "O85": [11.07, 6.12, 8.0], "O86": [9.86, 5.35, 2.5], "O91": [8.47, 4.64, 0.27], "O94": [4.04, 1.06, 2.26], "O95": [3.46, 4.53, 0.36], "O96": [6.3, 8.18, 8.87], "O98": [8.41, 6.55, 9.82], "O103": [12.74, 5.08, 2.45], "Sb105": [11.36, 6.1, 3.44]}}, {"charge": "0", "unpaired_electrons": 0, "carriers": "on or beside the defect", "lowest_of_the_charges_tried_at_fermi_levels": "above 2.39 eV and below 4.45 eV", "formation_energy_in_r2scan_ev": 5.18, "bonds_of_the_added_Sb": "O at 1.96, O at 1.98, O at 1.98, La at 3.45 Å", "other_minima": [{"uncorrected_energy_over_this_in_hse06_ev": 0.2, "unpaired_electrons": 0}], "unpaired_electrons_tried_in_either_method": [0, 2], "starts": {"HSE06": 2, "r²SCAN": 35}, "largest_force_ev_per_angstrom": 0.038, "relaxed_positions_of_atoms_that_moved_over_0.15_angstrom": {"Al1": [0.74, 8.47, 5.84], "Al2": [2.69, 8.88, 4.2], "Al4": [5.79, 1.2, 2.48], "Al5": [9.4, 0.26, 2.84], "Al6": [5.97, 9.8, 8.21], "Al7": [11.7, 0.25, 6.91], "Al8": [9.08, 5.21, 5.45], "Al9": [7.16, 4.14, 7.62], "Al10": [11.76, 5.66, 6.3], "Al11": [2.1, 6.34, 7.5], "Al12": [5.69, 7.87, 10.47], "Al13": [5.09, 6.56, 6.4], "Al14": [3.08, 8.91, 7.25], "Al15": [7.33, 5.27, 10.45], "Al17": [7.37, 9.56, 1.7], "Al18": [12.08, 1.15, 9.72], "Al20": [2.63, 9.28, 10.24], "La21": [2.21, 1.12, 4.22], "La22": [10.35, 4.38, 9.61], "La23": [2.84, 2.02, 0.52], "La24": [9.85, 9.04, 4.91], "La25": [9.45, 7.15, 0.61], "La26": [8.51, 1.93, 5.35], "La27": [1.17, 6.04, 11.29], "La28": [11.52, 3.06, 1.98], "La29": [7.8, 3.69, 2.28], "La30": [2.64, 5.53, 3.8], "La31": [8.0, 7.31, 7.59], "La32": [3.68, 0.94, 8.18], "La33": [4.28, 4.47, 9.29], "La34": [6.68, 6.78, 3.81], "La35": [6.81, 1.62, 10.17], "La36": [4.09, 9.48, 1.63], "La38": [5.76, 10.37, 5.09], "La39": [1.11, 3.34, 7.62], "La40": [4.94, 3.21, 5.42], "La41": [11.54, 8.35, 8.98], "O42": [11.3, 2.45, 8.85], "O45": [2.33, 9.56, 5.77], "O46": [11.68, 7.49, 1.65], "O47": [9.53, 2.01, 2.98], "O50": [6.9, 2.59, 6.91], "O51": [4.02, 8.3, 10.66], "O52": [6.14, 10.49, 2.52], "O53": [11.82, 9.84, 5.85], "O54": [2.99, 3.3, 4.18], "O55": [4.56, 2.32, 9.97], "O56": [4.4, 8.8, 3.95], "O57": [11.26, 0.72, 11.26], "O59": [3.65, 6.84, 1.95], "O60": [8.68, 4.89, 7.18], "O61": [12.06, 3.97, 11.28], "O63": [11.39, 7.35, 6.2], "O64": [2.63, 9.88, 8.64], "O65": [7.85, 4.36, 4.56], "O66": [2.17, 5.45, 8.98], "O67": [6.96, 3.94, 9.36], "O69": [12.86, 1.43, 6.32], "O70": [11.18, 6.44, 10.34], "O71": [5.57, -0.04, 9.4], "O72": [1.17, 8.4, 10.61], "O73": [10.8, -0.75, 3.03], "O75": [2.07, 9.88, 2.92], "O76": [5.96, 5.19, 2.17], "O77": [1.45, 5.41, 6.13], "O78": [2.5, 10.61, 0.19], "O79": [8.37, 10.84, 4.24], "O81": [6.43, 8.75, 0.5], "O82": [10.34, 9.13, 10.93], "O83": [8.13, 8.26, 2.59], "O84": [10.75, 4.72, 5.2], "O85": [11.61, 5.09, 7.91], "O86": [9.89, 5.36, 2.33], "O88": [9.54, 8.99, 7.73], "O89": [6.27, 7.75, 5.93], "O90": [1.53, 7.59, 4.44], "O91": [8.38, 4.56, 0.24], "O92": [3.68, 7.15, 7.21], "O93": [5.89, 5.34, 7.4], "O94": [4.08, 1.01, 2.29], "O96": [6.27, 8.24, 8.89], "O98": [8.34, 6.5, 9.77], "O99": [1.39, 7.94, 7.46], "O100": [4.72, 5.68, 4.94], "O101": [8.66, -0.22, 1.25], "O102": [6.54, 2.03, 1.15], "O103": [12.69, 5.1, 2.68], "O104": [6.45, 1.9, 3.96], "Sb105": [11.3, 6.38, 3.25]}}, {"charge": "−1", "unpaired_electrons": 1, "carriers": "on or beside the defect", "lowest_of_the_charges_tried_at_fermi_levels": "above 4.45 eV", "formation_energy_in_r2scan_ev": 8.8, "correction_included_in_hse06_ev": 0.03, "bonds_of_the_added_Sb": "O at 1.98, O at 2.00, O at 2.40, La at 3.39 Å", "atoms_with_most_spin": [{"atom": "Sb105", "spin": 0.44}, {"atom": "O103", "spin": 0.13, "from_the_added_atom_angstrom": 2.4, "bonds": "La at 2.34, La at 2.36, Sb at 2.40, La at 2.40 Å"}, {"atom": "La24", "spin": 0.11, "from_the_added_atom_angstrom": 3.4, "bonds": "O at 2.37, O at 2.40, O at 2.47, O at 2.47, O at 2.54, O at 2.94, O at 2.97, Sb at 3.39 Å"}], "unpaired_electrons_tried_in_either_method": [1], "starts": {"HSE06": 2, "r²SCAN": 41}, "largest_force_ev_per_angstrom": 0.038, "relaxed_positions_of_atoms_that_moved_over_0.15_angstrom": {"Al1": [0.75, 8.51, 5.81], "Al2": [2.76, 8.92, 4.21], "Al4": [5.86, 1.26, 2.47], "Al5": [9.42, 0.27, 2.85], "Al6": [5.95, 9.81, 8.22], "Al7": [11.7, 0.24, 6.91], "Al8": [9.04, 5.2, 5.51], "Al9": [7.15, 4.13, 7.66], "Al10": [11.75, 5.67, 6.27], "Al11": [2.07, 6.36, 7.48], "Al12": [5.66, 7.9, 10.5], "Al13": [5.07, 6.53, 6.4], "Al14": [3.1, 8.93, 7.24], "Al15": [7.38, 5.35, 10.48], "Al17": [7.38, 9.59, 1.67], "Al18": [12.06, 1.18, 9.68], "Al20": [2.61, 9.28, 10.24], "La21": [2.18, 1.13, 4.25], "La22": [10.31, 4.43, 9.54], "La24": [9.84, 8.92, 4.83], "La25": [9.54, 7.12, 0.75], "La26": [8.59, 1.96, 5.38], "La27": [1.16, 5.96, 11.26], "La28": [11.55, 3.06, 1.85], "La29": [7.92, 3.77, 2.35], "La30": [2.51, 5.47, 3.78], "La31": [7.96, 7.35, 7.57], "La32": [3.68, 0.96, 8.19], "La33": [4.3, 4.49, 9.29], "La34": [6.18, 7.02, 3.62], "La35": [6.82, 1.64, 10.18], "La36": [4.12, 9.62, 1.6], "La39": [1.11, 3.37, 7.62], "La40": [4.95, 3.23, 5.43], "La41": [11.52, 8.31, 9.01], "O42": [11.28, 2.46, 8.77], "O44": [4.66, 9.8, 7.07], "O45": [2.35, 9.62, 5.77], "O46": [11.85, 7.41, 1.69], "O47": [9.58, 2.01, 3.0], "O48": [8.7, 6.89, 5.27], "O50": [6.91, 2.56, 7.0], "O51": [3.98, 8.29, 10.72], "O53": [11.81, 9.87, 5.8], "O54": [2.97, 3.28, 4.23], "O55": [4.57, 2.34, 10.0], "O56": [4.48, 8.9, 3.96], "O57": [11.26, 0.76, 11.23], "O59": [4.03, 6.9, 2.15], "O60": [8.65, 4.92, 7.27], "O61": [12.03, 3.9, 11.1], "O63": [11.42, 7.36, 6.07], "O64": [2.67, 9.87, 8.65], "O65": [7.92, 4.2, 4.66], "O66": [2.2, 5.45, 8.95], "O67": [7.0, 3.99, 9.42], "O69": [12.87, 1.43, 6.33], "O70": [11.15, 6.44, 10.4], "O71": [5.58, -0.02, 9.41], "O72": [1.16, 8.41, 10.6], "O73": [10.79, -0.78, 2.98], "O76": [6.03, 5.12, 2.18], "O77": [1.45, 5.4, 6.11], "O78": [2.5, 10.64, 0.17], "O79": [8.39, 10.84, 4.25], "O82": [10.38, 9.13, 10.99], "O83": [8.04, 8.25, 2.55], "O84": [10.68, 4.61, 5.38], "O85": [11.68, 5.28, 7.96], "O86": [10.1, 5.2, 2.34], "O88": [9.56, 8.97, 7.76], "O89": [6.21, 7.73, 5.91], "O90": [1.63, 7.63, 4.45], "O91": [8.45, 4.72, 0.3], "O92": [3.66, 7.16, 7.21], "O93": [5.85, 5.29, 7.39], "O94": [4.15, 1.09, 2.19], "O95": [3.49, 4.61, 0.4], "O96": [6.18, 8.23, 8.89], "O98": [8.35, 6.6, 9.78], "O99": [1.38, 7.97, 7.43], "O101": [8.67, -0.19, 1.25], "O102": [6.67, 2.08, 1.17], "O103": [13.0, 4.86, 2.27], "O104": [6.44, 1.9, 4.0], "Sb105": [11.41, 6.33, 3.31]}}]}